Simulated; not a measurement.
{"series": "Permittivity and gap: rock-salt MgO with 2 Zr for Mg in 16 formula units, made neutral, in the lowest arrangement found, stress-free", "what_changes": "what makes it neutral", "about": "These values are gathered from the members' own records, and the series may have further members that aren't given here. A pair of members is compared in the methods that have both. The methods disagree on it if two put it in opposite orders, each by more than any stated margin, and it's otherwise too close to tell if one is within that margin. Signs are counted likewise. A percentage is null where the mean size is within the margin. Agreement between methods doesn't show that they're right.", "quantities": [{"quantity": "1000 over the mean static permittivity", "methods_and_checks": ["DFT in VASP at 0 K, in small ordered cells, from structures that the learned potential PET-MAD proposed. Each functional has its own relaxations. Of the checks against measurements that bear on such cells, r²SCAN+rVV10 passed 2 and missed 1, as the members' records say. It missed the check of changes with doping and alloying. A doped cell is one arrangement in one shape of cell, either of which can decide the sign of a change. Measured films of about Mg₁₃Be₃O₁₆ have a permittivity of 18 (Lee and others), nearly twice MgO's, which this method misses: r²SCAN+rVV10 gives about 9.6, against MgO's 9.5."], "members": [{"member": "2 Mg vacancies", "r²SCAN+rVV10": 78.3, "PBEsol": 73.5, "LDA": 78.9}, {"member": "4 Li for Mg", "note": "As the cell repeats, its added Li and Zr atoms form endless sheets of sites under 4 Å apart.", "r²SCAN+rVV10": 75.0, "PBEsol": 70.0, "LDA": 75.1}], "agreement": {"margin": 0.7, "all methods": {"on_each_member's_sign": {"agree": 2, "disagree": 0}, "on_each_pair's_order": {"agree": 1, "disagree": 0}}, "PBEsol against r²SCAN+rVV10": {"on_each_member's_sign": {"agree": 2, "disagree": 0}, "on_each_pair's_order": {"agree": 1, "disagree": 0}, "mean_difference": -4.9, "mean_absolute_difference_as_percent_of_the_mean_size": 6.4, "mean_absolute_difference_in_changes_between_members_as_percent_of_their_mean_size": 6.1}, "LDA against r²SCAN+rVV10": {"on_each_member's_sign": {"agree": 2, "disagree": 0}, "on_each_pair's_order": {"agree": 1, "disagree": 0}, "mean_difference": 0.35, "mean_absolute_difference_as_percent_of_the_mean_size": 0.5, "mean_absolute_difference_in_changes_between_members_as_percent_of_their_mean_size": 15.2}}}, {"quantity": "the permittivity between fields of ±1 MV/cm along the most polarisable axis", "methods_and_checks": ["DFT in VASP at 0 K, in small ordered cells, from structures that the learned potential PET-MAD proposed. Each functional has its own relaxations. For such cells it has no check against measurements. A doped cell is one arrangement in one shape of cell, either of which can decide the sign of a change."], "members": [{"member": "2 Mg vacancies", "r²SCAN+rVV10": 13.9, "PBEsol": 14.7, "LDA": 13.7}, {"member": "4 Li for Mg", "note": "As the cell repeats, its added Li and Zr atoms form endless sheets of sites under 4 Å apart.", "r²SCAN+rVV10": 13.4, "PBEsol": 14.6, "LDA": 13.5}], "agreement": {"margin": 0.4, "all methods": {"on_each_member's_sign": {"agree": 2, "disagree": 0}, "on_each_pair's_order": {"agree": 0, "disagree": 0, "too_close_to_tell": 1}}, "PBEsol against r²SCAN+rVV10": {"on_each_member's_sign": {"agree": 2, "disagree": 0}, "on_each_pair's_order": {"agree": 0, "disagree": 0, "too_close_to_tell": 1}, "mean_difference": 1.0, "mean_absolute_difference_as_percent_of_the_mean_size": 7.3, "mean_absolute_difference_in_changes_between_members_as_percent_of_their_mean_size": 80.0}, "LDA against r²SCAN+rVV10": {"on_each_member's_sign": {"agree": 2, "disagree": 0}, "on_each_pair's_order": {"agree": 0, "disagree": 0, "too_close_to_tell": 1}, "mean_difference": -0.05, "mean_absolute_difference_as_percent_of_the_mean_size": 1.1, "mean_absolute_difference_in_changes_between_members_as_percent_of_their_mean_size": 60.0}}}, {"quantity": "the gap, in eV", "methods_and_checks": ["DFT in VASP at 0 K, in small ordered cells, from structures that the learned potential PET-MAD proposed. Each functional has its own relaxations, but for the hybrids and any G₀W₀, which are on the r²SCAN+rVV10 structures. Of the checks against measurements that bear on such cells, HSE06 passed 1 and missed none, as the members' records say. A doped cell is one arrangement in one shape of cell, either of which can decide the sign of a change."], "members": [{"member": "2 Mg vacancies", "r²SCAN+rVV10": 4.37, "PBEsol": 3.88, "LDA": 3.86, "HSE06": 5.57, "dielectric-dependent hybrid": 6.68}, {"member": "4 Li for Mg", "note": "As the cell repeats, its added Li and Zr atoms form endless sheets of sites under 4 Å apart.", "r²SCAN+rVV10": 5.01, "PBEsol": 4.49, "LDA": 4.51, "HSE06": 6.18, "dielectric-dependent hybrid": 7.29}], "agreement": {"margin": 0.02, "all methods": {"on_each_member's_sign": {"agree": 2, "disagree": 0}, "on_each_pair's_order": {"agree": 1, "disagree": 0}}, "PBEsol against r²SCAN+rVV10": {"on_each_member's_sign": {"agree": 2, "disagree": 0}, "on_each_pair's_order": {"agree": 1, "disagree": 0}, "mean_difference": -0.505, "mean_absolute_difference_as_percent_of_the_mean_size": 10.8, "mean_absolute_difference_in_changes_between_members_as_percent_of_their_mean_size": 4.7}, "LDA against r²SCAN+rVV10": {"on_each_member's_sign": {"agree": 2, "disagree": 0}, "on_each_pair's_order": {"agree": 1, "disagree": 0}, "mean_difference": -0.505, "mean_absolute_difference_as_percent_of_the_mean_size": 10.8, "mean_absolute_difference_in_changes_between_members_as_percent_of_their_mean_size": 1.6}, "HSE06 against r²SCAN+rVV10": {"on_each_member's_sign": {"agree": 2, "disagree": 0}, "on_each_pair's_order": {"agree": 1, "disagree": 0}, "mean_difference": 1.19, "mean_absolute_difference_as_percent_of_the_mean_size": 25.3, "mean_absolute_difference_in_changes_between_members_as_percent_of_their_mean_size": 4.7}, "dielectric-dependent hybrid against r²SCAN+rVV10": {"on_each_member's_sign": {"agree": 2, "disagree": 0}, "on_each_pair's_order": {"agree": 1, "disagree": 0}, "mean_difference": 2.29, "mean_absolute_difference_as_percent_of_the_mean_size": 48.9, "mean_absolute_difference_in_changes_between_members_as_percent_of_their_mean_size": 4.7}}}]}